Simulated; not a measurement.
{"formula": "SrPd2Zn2", "space_group": "I4/mmm", "property": "electric field gradients and quadrupole couplings", "method": {"name": "r²SCAN", "program": "our DFT code", "known_error": "In our tests on 74 crystals, 83 quadrupole couplings of various elements lay typically 10% from the measured ones, and within 25% four times in five, though small ones can be far off."}, "notes": ["The gradients are for atoms at rest. Vzz is the tensor's principal value of largest size. A coupling is the size of eQVzz/h, for the isotope's tabulated quadrupole moment Q (Stone, IAEA, INDC(NDS)-0833, 2021). A site's number counts its element's sites in the structure's order."], "caution": "Some of these results are doubtful; see the notes after them.", "structure": {"cell": {"a": 4.294, "c": 21.368}, "sites": [["Sr", "4e", 0, 0, 0.1303], ["Pd", "4d", 0, 0.5, 0.25], ["Pd", "4e", 0, 0, 0.434], ["Zn", "4c", 0, 0.5, 0], ["Zn", "4e", 0, 0, 0.3141]], "relaxed_in": "r²SCAN", "starting_structure": "a calculated one from the Alexandria database"}, "values": {"sites": {"Sr": {"Vzz_1e21_V_per_m2": 1.35, "asymmetry": 0.0, "isotope": "87Sr", "quadrupole_coupling_size_MHz": 9.97, "highest_NQR_line_MHz": 1.66}, "Pd1": {"Vzz_1e21_V_per_m2": 8.14, "asymmetry": 0.0, "isotope": "105Pd", "quadrupole_coupling_size_MHz": 130, "highest_NQR_line_MHz": 38.9}, "Pd2": {"Vzz_1e21_V_per_m2": -11.2, "asymmetry": 0.0, "isotope": "105Pd", "quadrupole_coupling_size_MHz": 179, "highest_NQR_line_MHz": 53.7}, "Zn1": {"Vzz_1e21_V_per_m2": -7.68, "asymmetry": 0.89, "Vzz_axis": "at right angles to c", "isotope": "67Zn", "quadrupole_coupling_size_MHz": 22.7, "highest_NQR_line_MHz": 6.11}, "Zn2": {"Vzz_1e21_V_per_m2": -5.83, "asymmetry": 0.0, "Vzz_axis": "along c (towards a neighbouring Pd)", "isotope": "67Zn", "quadrupole_coupling_size_MHz": 17.2, "highest_NQR_line_MHz": 5.16}}}, "ground_state": {"method": "r²SCAN", "program": "our DFT code", "energy_above_hull_meV_per_atom": 16, "magnetic_order": "none"}, "notes_on_the_results": {"notes": ["The gradient at Pd1 and Pd2 is what is left of large parts that cancel. In our repeats of gradients over 0.3 × 10²¹ V/m² that passed our other checks, our DFT code's and VASP's sizes differed by over a quarter at 3 of 36 sites of Pd and 12 of 55 of Pt.", "At Sr, Pd1 and Pd2, a coarser mesh of k-points may change the gradient by up to a quarter, or by 0.04 × 10²¹ V/m² where it is small.", "Where the asymmetry is near 1, Vzz's sign and axis say little."]}, "run_times": {"this_property": ["Our DFT code, r²SCAN single point with electric field gradients, 2 runs (10 atoms): 10 s (1,125 k-points) and 20 s (2,048 k-points) on 16 vCPUs (AMD EPYC)."]}}